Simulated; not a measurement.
{"formula": "Rb8OBr3Cl3", "space_group": "R-3m", "property": "band gap", "method": {"name": "HSE06, without phonons or spin–orbit coupling, but for the values that name the coupling", "program": "dft", "known_error": "In our tests on 150 semiconductors to which it gave 1 to 4 eV, HSE06 missed the measured gap by 0.3 eV on average, and was up to about 1 eV too narrow in ionic ones."}, "structure": {"cell": {"a": 9.295, "c": 23.417}, "sites": [["Rb", "6c", 0, 0, 0.2543], ["Rb", "18h", 0.1408, 0.8592, 0.0668], ["O", "3a", 0, 0, 0], ["Br", "9d", 0.5, 0, 0.5], ["Cl", "9e", 0.5, 0, 0]], "relaxed_in": "r²SCAN+rVV10", "starting_structure": "a calculated one from the Alexandria database"}, "values": {"band_gap_eV": 2.84, "gap_type": "direct", "valence_top_at": "Γ", "conduction_bottom_at": "Γ", "least_direct_gap_eV": 2.84, "band_gap_with_spin_orbit_eV": 2.84}, "ground_state": {"method": "r²SCAN+rVV10", "program": "dft", "energy_above_hull_meV_per_atom": 27, "band_gap_eV": 1.9, "magnetic_order": "none"}, "notes_on_the_results": {"notes": ["Spin–orbit coupling doesn't change the gap in r²SCAN on this structure, and so is taken not to change HSE06's."]}, "run_times": {"this_property": ["HSE06 single point with band energies (15 atoms, 16 k-points, bands at 2 k-points): 17 s on 16 vCPUs (AMD EPYC).", "r²SCAN single point, 2 runs (15 atoms): 5 s (16 k-points) and 15 s (4×4×4 k-mesh) on 4 vCPUs (AMD EPYC).", "r²SCAN single point with band energies (15 atoms, 16 k-points, bands at 30 k-points): 11 s on 16 vCPUs (AMD EPYC).", "r²SCAN single point with band energies (15 atoms, 16 k-points, bands at 4 k-points): 9 s on 4 vCPUs (AMD EPYC).", "r²SCAN+SOC single point with band energies (15 atoms, 16 k-points, with a search for the band edges over many further k-points): 9 s on 16 vCPUs (AMD EPYC).", "Together these used 12 vCPU-minutes.", "Of these, the runs added for a study of the band edges with spin–orbit coupling (methods run: r²SCAN, r²SCAN+SOC) used 7.3 vCPU-minutes.", "A calculation may also rest on runs that weren't added for it."]}}